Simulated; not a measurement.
{"formula": "CsIrS2", "space_group": "R-3m", "property": "band gap", "method": {"name": "HSE06, without phonons or spin–orbit coupling, but for the values that name the coupling", "program": "dft", "known_error": "In our tests on nine compounds of Pd, Pt or Ir without moments, none an oxide, fluoride or chloride, HSE06 missed the measured gap by 0.3 eV on average, either way."}, "notes": ["In our tests on eight semiconductors of Ru or Ir, HSE06's gaps were 0.3 eV wider than measured on average, and r²SCAN's were the nearer in six.", "HSE06's band edges were sought on its k-mesh, at points where the ground state's bands lie at or near their edges, and where its own levels pointed to a narrower gap. So a place that symmetry doesn't fix is usually taken from those bands, and is only rough.", "The change that spin–orbit coupling makes to the gap is from HSE06 made self-consistent with it.", "Coordinates of k are in the reciprocal axes of the conventional cell."], "values": {"band_gap_eV": 2.25, "gap_type": "indirect", "valence_top_at": "near k = (0.15, 0, 1.21)", "conduction_bottom_at": "near k = (0.26, 0, 0.68)", "least_direct_gap_eV": 2.47, "least_direct_gap_at": "near k = (0.22, 0, 0.78)", "band_gap_with_spin_orbit_eV": 2.27, "least_direct_gap_with_spin_orbit_eV": 2.46}, "structure": {"cell": {"a": 3.762, "c": 21.933}, "sites": [["Cs", "3a", 0, 0, 0], ["Ir", "3b", 0, 0, 0.5], ["S", "6c", 0, 0, 0.2161]], "relaxed_in": "r²SCAN", "starting_structure": "a calculated one from the Alexandria database"}, "ground_state": {"method": "r²SCAN", "program": "dft", "energy_above_hull_meV_per_atom": 18, "band_gap_eV": 1.48, "band_gap_with_spin_orbit_eV": 1.5, "magnetic_order": "none"}, "notes_on_the_results": {"notes": ["At their nearest, the two edges' k-points lie 0.25 Å⁻¹ apart."]}, "run_times": {"this_property": ["HSE06 single point with band energies, 2 runs (4 atoms): 7 s (49 k-points, bands at 3 k-points) and 20 s (196 k-points, bands at 6 k-points) on 16 vCPUs (Intel Xeon).", "HSE06+SOC single point with band energies (4 atoms, 49 k-points, bands at 3 k-points): 57 s on 16 vCPUs (Intel Xeon).", "Together these used 22 vCPU-minutes."]}}